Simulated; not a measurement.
{"formula": "Rb2Mg5As4", "space_group": "Cmcm", "property": "point defect", "of": {"defect": "Li on Mg's site", "site": ["Mg", "4c", 0, 0.0061, 0.25]}, "method": {"name": "HSE06 supercell at one k-point, with the atoms held where r²SCAN+rVV10 left them after a search in PBEsol, and corrected for its size", "program": "VASP 6.6.1, with our DFT code for the band gap and the permittivities, and pydefect 0.10.1 for the correction", "known_error": "Only two deep acceptors' levels were checked, which were 0.06 and 0.13 eV deeper than measured; it binds localised holes less deeply than our study in r²SCAN, by up to 2 eV in the widest gaps."}, "notes": ["Only the nearest neighbours are listed, so longer bonds may be left out.", "The remaining notes are on the crystal's structure and ground state.", "The gap in r²SCAN+rVV10 is typically 20 to 30% too narrow, by our tests."], "values": {"host_band_gap_eV": 2.1, "stable_charges": [0, -1], "further_charges_may_be_stable": true, "transition_levels": [{"charges": "0/-1", "above_valence_band_eV": 0.33, "below_conduction_band_eV": 1.77}]}, "structure": {"cell": {"a": 12.218, "b": 7.332, "c": 12.309}, "sites": [["Rb", "8e", 0.2123, 0, 0], ["Mg", "4c", 0, 0.0061, 0.25], ["Mg", "8f", 0, 0.3588, 0.6093], ["Mg", "8g", 0.1441, 0.3741, 0.25], ["As", "8f", 0, 0.2726, 0.0964], ["As", "8g", 0.1567, 0.7452, 0.25]], "relaxed_in": "r²SCAN+rVV10", "starting_structure": "a guess, made by putting other elements into another crystal's structure, and relaxing or resizing it with learned potentials"}, "ground_state": {"method": "r²SCAN+rVV10", "program": "our DFT code", "energy_above_hull_meV_per_atom": 0, "magnetic_order": "none"}, "notes_on_the_results": {"notes": ["Charges from +1 to −1 were calculated, in a supercell of 66 atoms whose images lie 12.2 Å apart. There, at one mean-value k-point, away from Γ, VASP relaxed ten defect structures with PBEsol, and then, with r²SCAN+rVV10, the best at each charge that the defect held. A relaxation stops, often at its first step in the second functional, once it is predicted to gain under 4 meV more in the first or 8 meV in the second, and that gain is counted. One that runs out of steps may have up to 50 meV left. The size correction (after Kumagai and Oba) uses a static permittivity of 11.1 to 12.8 by axis. Of three sites it is on the one that is lowest at a charge of −1, by 0.04 and 0.04 eV in PBEsol. Its other charges were started only there, and on another site its levels may differ.", "VASP then ran HSE06 on three of the defect's structures and on the perfect cell, with the atoms held. Those are the states that were stable in r²SCAN or might become so, and the hybrid hasn't tested any other charge. The valence-band top is the perfect cell's highest level, moved by r²SCAN's step from its k-point to the true top, and the gap of 2.1 eV is HSE06's by our DFT code.", "As the Fermi level rises through the gap, the defect's charge goes from 0 to −1. (0/−1) lies 0.33 eV above the valence-band top and 1.77 eV below the conduction-band bottom. No positive state was found to be stable in the gap (but no starting structure put a second hole into the first one's distortion).", "Counting from the valence-band top, the study from r²SCAN+rVV10's energies, in the same gap, has (0/−1) at 0.54 eV. That study's energy at a charge of 0 isn't plain r²SCAN's, whose self-interaction tends to spread a carrier. The trapped hole's energy is taken from its orbital, as calculated in the same structure without that carrier.", "At a charge of −1, it has 4 As at 2.71 to 2.77 Å and 4 Mg at 3.08 to 3.16 Å, where Mg had 4 As at 2.71 Å and 4 Mg at 3.19 to 3.22 Å. At a charge of 0, with one unpaired electron and 62% of the atoms' spin on two As, it has 4 As at 2.69 to 2.94 Å and 4 Mg at 3.06 to 3.30 Å, where Mg had 4 As at 2.71 Å and 4 Mg at 3.19 to 3.22 Å.", "With self-interaction taken out, the study in r²SCAN traps a hole 0.54 eV from the valence-band top, at a charge of 0. Methods can differ by half an eV or more on such a carrier, even on one structure."]}, "run_times": {"this_property": ["Our DFT code, r²SCAN single point (22 atoms, 16 k-points): 16 s on 4 vCPUs (Intel Xeon).", "Our DFT code, r²SCAN single point (22 atoms, 81 k-points): 9 s on 16 vCPUs (AMD EPYC).", "Our DFT code, r²SCAN single point with band energies, 2 runs (22 atoms, 16 k-points): 6 s (bands at 17 k-points) and 18 s (bands at 43 k-points) on 16 vCPUs.", "Our DFT code, r²SCAN single point with band energies, 2 runs (22 atoms): 28 s (16 k-points, bands at 8 k-points) and 37 s (32 k-points, bands at 4 k-points) on 4 vCPUs (Intel Xeon).", "Our DFT code, HSE06 single point with band energies (22 atoms, 24 k-points, bands at 1 k-point): 1.9 min on 32 vCPUs (Intel Xeon).", "Our DFT code, r²SCAN DFPT Γ-point phonons, permittivity and Born charges with their ground state (22 atoms, 32 k-points, further k-points of its own for the field's response): 2.5 min on 16 vCPUs (AMD EPYC).", "pydefect, finite-size charge corrections, 14 runs: 2 to 3 s each on 4 vCPUs, summing to 36 s.", "Its runs, timed or not, include those on the perfect crystal, and the semilocal search for the defect's structures."]}}